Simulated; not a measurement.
{"formula": "Ag4Al5", "space_group": "P-1", "property": "optical response and colour of a metal", "method": {"name": "r²SCAN", "program": "dft", "known_error": "In our tests on 21 metals, its reflectance near 633 nm missed the measured one by 4 percentage points in the median, but by 19 to 28 in copper, TiN and AuAl₂, and in an earlier test by 38 in VN."}, "notes": ["The spectrum is that of independent particles, without local fields or spin–orbit coupling. The free electrons' damping isn't calculated, but taken as 0.1 eV. The transitions between bands are smeared by 0.1 eV, and their lifetimes, which would smooth peaks and dips, are left out.", "A reflectance is a flat surface's at normal incidence, and the colour is that of its mirror reflection in daylight. They and ε are means over polarisations. The film is free-standing and has that mean ε, and the sunlight is AM1.5G. The sphere is far smaller than the wavelength, and a value for a range is a mean over photon energy.", "r²SCAN puts the filled d bands of Ag too high, so any transitions from them begin too low, in a true metal by some tenths of an eV.", "The lowest plasmon is taken as the first energy at which ε₁ rises through zero with an ε₂ under 2, or under 5 if that zero is sharp. The strongest peak of energy loss can lie far higher. Over 8 eV ε₁ often grazes zero, so the plasmon can be many eV wide, and another zero could have counted. Its energy hasn't been tested against measurement."], "values": {"unscreened_plasma_energy_of_free_electrons_eV": 6.44, "least_unscreened_plasma_energy_over_polarisations_eV": 6.11, "polarisation_of_plasmon_and_onset": "none, as they are those of the mean ε", "lowest_plasmon_eV": 13.15, "interband_onset_eV": null, "reflectance_percent": {"450 nm": 75, "550 nm": 79, "633 nm": 81, "650 nm": 80}, "permittivity_at_633_nm": {"ε1": -28, "ε2": 23}, "interband_ε2": {"0.5 eV": 145, "0.75 eV": 91, "1 eV": 63, "1.25 eV": 48, "1.5 eV": 39, "2 eV": 21, "3 eV": 9.9, "5 eV": 3.1}, "plasmonic_quality_−ε1/ε2_at_633_nm": 1.2, "colour_CIELAB": {"L*": 91, "a*": 1, "b*": 3, "C*": 3}, "sunlight_absorbed_by_an_opaque_piece_percent": 21, "daylight_through_a_10_nm_film_percent": 17, "width_of_hyperbolic_range_eV": 0.0, "absorption_of_a_small_sphere_in_water_um2_per_um3": {"400 to 700 nm": 9.7, "700 to 1350 nm": 2.1}, "mean_interband_ε2_from_800_to_2500_nm": 71}, "structure": {"cell": {"a": 4.997, "b": 5.001, "c": 7.319, "alpha": 70.77, "beta": 89.83, "gamma": 60.48}, "sites": [["Ag", "2i", 0.0995, 0.1258, 0.324], ["Ag", "2i", 0.4321, 0.4532, 0.3265], ["Al", "1a", 0, 0, 0], ["Al", "2i", 0.2279, 0.2166, 0.6632], ["Al", "2i", 0.3361, 0.3284, 0.9991]], "relaxed_in": "r²SCAN", "starting_structure": "a calculated one from the Alexandria database"}, "ground_state": {"method": "r²SCAN", "program": "dft", "energy_above_hull_meV_per_atom": 38, "magnetic_order": "none"}, "notes_on_the_results": {"notes": ["The DFT code found the electrons' ground state again for the spectrum, with its own PAW datasets, at the structure that an earlier build had relaxed. The spectrum's ε₁ includes, at each photon energy, the part from the empty bands above those that are summed, and from the atoms' cores where their datasets allow that.", "The free electrons' plasma energy is 6.44 eV (6.7 at 50° from c, 6.4 at 25° from a and 6.1 at 41° from c). With the transitions between bands, the lowest plasmon lies at 13.15 eV, where the mean ε₁ rises through zero and ε₂, with the free electrons' part, is 1.1.", "The mean ε₂ of the transitions between bands is already over 1 at 0.3 eV, the lowest energy that is looked at, so no onset is given. A clear window, in which it stays under 1 just above the plasmon, is looked for only where the plasmon lies under 5 eV.", "At 633 nm, depending on the polarisation, the reflectance runs from 76 to 85%, a contrast of 8 points by the unrounded values.", "The absorption of a small sphere of it in water has no strong, clear peak between 0.5 and 5 eV, but rises to 153 μm² per μm³ by 5 eV. The sphere's plasmon needs ε₁ near −3.5 and a small ε₂."]}, "run_times": {"this_property": ["r²SCAN single point with independent-particle optics (9 atoms, 450 k-points, 46 empty bands, k·p interpolation between the k-points): 1.9 min on 16 vCPUs (Intel Xeon)."]}}